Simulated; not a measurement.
{"formula": "Bi3FeMo2O12", "space_group": "C2/c", "property": "the electronic and static permittivities, Born charges and optical vibrations at Γ", "method": {"name": "the dielectric response, starting from the crystal as relaxed in revPBE", "program": "our DFT code", "run_in": "revPBE", "as_run": ["Our DFT code calculated the response to a field and the vibrations at Γ by perturbation theory in revPBE, for the relaxed crystal, in its magnetic order and averaged over that order's domains."], "by_quantity": ["birefringence: revPBE, of the electrons alone, at long wavelengths; in size", "refractive index: revPBE, of the electrons alone, at long wavelengths"], "in_general": "Perturbation theory gives the electronic permittivity and, except in most magnets, the Born charges. Where it can't take the ground state's functional, another stands in. Harmonic vibrations give the ions' part. Against measurements, r²SCAN's electronic permittivity was typically 5% off (HSE06's 2%), at worst 31% high or 66% low, and the top frequency 3%. Across 120 crystals, r²SCAN's static permittivity was typically 4% off below 20, and 21% above. Our DFT code gives the electrons' response and force constants. A repeat uses VASP. Our own scripts take slopes where runs give only forces or Berry phases, impose symmetry and sum rules, find the modes, and apply Gonze and Lee's formulas."}, "notes": ["Our DFT code calculated the response to a field and the vibrations at Γ by perturbation theory in revPBE, for the relaxed crystal, in its magnetic order and averaged over that order's domains."], "caution": "Some of these results are doubtful; see the notes after them.", "values": {"electronic_permittivity": 5.78, "static_permittivity": null, "refractive_index": 2.404, "birefringence": 0.194, "lowest_optical_vibration_at_Γ_in_cm⁻¹": 32, "highest_vibration_at_Γ_without_the_longitudinal_shift_in_cm⁻¹": 877, "highest_vibration_at_Γ_with_the_longitudinal_shift_in_cm⁻¹": 885}, "structure": {"cell": {"a": 17.235, "b": 12.157, "c": 5.391, "beta": 107.56}, "sites": [["Bi", "4e", 0, 0.1662, 0.25], ["Bi", "8f", 0.1516, 0.3917, 0.4069], ["Fe", "4e", 0, 0.6173, 0.25], ["Mo", "8f", 0.1695, 0.1317, 0.9329], ["O", "8f", 0.0482, 0.3031, 0.5239], ["O", "8f", 0.0882, 0.4576, 0.0001], ["O", "8f", 0.0932, 0.0538, 0.7146], ["O", "8f", 0.1171, 0.2108, 0.1267], ["O", "8f", 0.2145, 0.2126, 0.7408], ["O", "8f", 0.2481, 0.0467, 0.1417]], "relaxed_in": "revPBE", "starting_structure": "a calculated one from the Materials Project"}, "notes_on_the_results": {"notes": ["Electronic permittivity ε∞, with the ions held: 5.23 along b, and from 5.95 to 6.16 in the plane of a and c, with a mean of 5.78. Well below the gap and above the vibrations, the mean gives a refractive index of 2.404, and the birefringence is 0.194. In revPBE, whose gaps are usually too narrow, the least direct gap is only 1.47 eV, and spin–orbit coupling is left out, so the index and the figures that follow from it may be far off.", "Born charges in e, as means over directions, with their range over an element's sites: Bi +4.89, Fe +3.30, Mo +4.96, O −2.69 to −1.87.", "The static permittivity is too unsure to count as a result. A polar vibration, at 50 cm⁻¹, is too near zero to tell whether the crystal would distort, since for such a vibration a real frequency under 60 cm⁻¹ can't be told from an imaginary one. As calculated, the static permittivity would be 40.0 along b, and from 30.5 to 48.9 in the plane of a and c, with a mean of 39.8. The lowest vibration that adds 0.1 or more is at 47 cm⁻¹ (kinetic energy 53% Bi, 28% O and 19% Mo). The polar vibrations' mean frequency, weighted by what each adds and taken over inverse squares, is only roughly 62 cm⁻¹.", "Optical vibrations at Γ, without the longitudinal shift, run from 32 to 877 cm⁻¹, and number 105. The lowest one's kinetic energy is 90% Bi, and the highest one's 89% O and 11% Mo. With the field that a long polar wave brings, the highest frequency in any direction is 885 cm⁻¹."], "on_the_method": {"caveats": ["In revPBE, whose gaps are usually too narrow, the least direct gap is only 1.47 eV, and spin–orbit coupling is left out, so the index and the figures that follow from it may be far off.", "The static permittivity is too unsure to count as a result. A polar vibration, at 50 cm⁻¹, is too near zero to tell whether the crystal would distort, since for such a vibration a real frequency under 60 cm⁻¹ can't be told from an imaginary one."]}}, "run_times": {"this_calculation": ["Our DFT code, revPBE DFPT Γ-point phonons, permittivity and Born charges with their ground state (72 atoms, 3×3×3 k-mesh, spin-polarised): 18 h on 32 vCPUs (AMD EPYC)."]}}